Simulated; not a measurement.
{"material": "amorphous Ge₀.₆Si₀.₄O₂ on GaN", "family": "amorphous insulators on GaN and silicon carbide", "design": {"channel": "GaN", "host": "Ge", "guest": "Si", "share": 0.4, "nitrogen": 0}, "what": "one cell of amorphous Ge₀.₆Si₀.₄O₂", "formula": "Ge23O76Si15", "method": "Quenched from the melt with the learned potential PET-MAD, which also gave the vibrations, and relaxed with its cell in r²SCAN (our DFT code). The gap with vibrations is from one snapshot, so its difference from the gap at rest is noisy. A gap is at Γ. It passes over one filled level for every 20 anions, and up to as many empty ones that are spread over fewer than ten atoms. The optical permittivity is from r²SCAN in VASP.", "check_against_measurements": {"summary": "Barriers for holes were compared with 18 photoemission values from three groups, mostly of simple oxides on GaN. A change of insulator within one group's values was 0.63 eV off, against 1.03 eV for predicting no change, but among the metal oxides alone it was hardly better than predicting no change. Barriers for electrons failed the same check (1.6 eV off, no better than no change), and oxynitrides, the interface's own dipole and the other properties are unchecked.", "properties": {"barrier for holes": {"bar": "missed, with an error in a change of 0.63 eV, where 0.5 was allowed and predicting no change gives 1.03", "least_change_taken_as_resolved": "0.65 eV"}}, "failed": {"barrier for electrons": "an error in a change of 1.63 eV, against a bar of 0.50 and 1.60 for predicting no change"}}, "known_limit": "Against 12 measured cases on GaN and SiC, ten of this method's conduction edges were within about 0.8 eV, as often high as low. MgO's was about 3 eV too low, and that of an oxide of Al and Ti 1.5 eV too high. So a change in the barrier for electrons between insulators was no better than predicting none.", "caveats": ["By our own rule, a cell is partly crystallised if its cations' strongest Bragg peak is over half a perfect crystal's. Glassy ones have 0.15 to 0.4 of it, and some lie between.", "The hybrid's gaps of these glasses can miss those of real films by about 2 eV either way. Silica's is 9.9 eV against a measured 8.9 (Afanas'ev and Stesmans, 2000), and MgO's barriers on GaN are 2.3 eV for holes and 0.1 for electrons, against a measured 1.2 and 2.8 (Supardan and colleagues, 2019)."], "quench_ps": 13.8, "partly_crystallised": false, "density_g_cm3": 3.093, "optical_permittivity_zz": 2.388, "gap_ev": {"r2scan": 3.818, "hse06": 5.024, "dielectric_dependent_pbe0": 7.605, "dielectric_dependent_pbe0_with_vibrations": 7.312}, "cations": {"Ge": {"anions_around": 4.043, "median_bond_angstrom": 1.741}, "Si": {"anions_around": 4.0, "median_bond_angstrom": 1.621}}, "largest_force_left_ev_angstrom": 0.049, "structure_from_learned_potential": {"lattice_angstrom": [[12.106, 0.0, 0.0], [0.0, 12.106, 0.0], [0.0, 0.0, 12.106]], "sites_fractional": [["O", 0.038, 0.5881, 0.4831], ["O", 0.0568, 0.911, 0.9104], ["O", 0.359, 0.1879, 0.7649], ["O", 0.4591, 0.7966, 0.6521], ["Ge", 0.4677, 0.2777, 0.6954], ["Ge", 0.4698, 0.782, 0.5106], ["Ge", 0.5328, 0.5141, 0.786], ["Ge", 0.8938, 0.657, 0.2452], ["O", 0.7864, 0.8808, 0.4124], ["O", 0.1832, 0.4222, 0.5397], ["O", 0.4295, 0.982, 0.8091], ["Si", 0.1493, 0.7194, 0.1656], ["O", 0.495, 0.0692, 0.2128], ["O", 0.5245, 0.6505, 0.5038], ["O", 0.9504, 0.3352, 0.8047], ["Si", 0.065, 0.777, 0.9319], ["Ge", 0.5875, 0.5747, 0.4006], ["O", 0.3517, 0.4257, 0.1885], ["O", 0.3617, 0.3355, 0.6101], ["Ge", 0.0639, 0.2443, 0.8053], ["O", 0.1247, 0.2723, 0.9337], ["Ge", 0.1083, 0.4106, 0.9765], ["O", 0.7965, 0.7393, 0.1786], ["Ge", 0.868, 0.4649, 0.0927], ["O", 0.7401, 0.1246, 0.1411], ["O", 0.5913, 0.3231, 0.6138], ["Ge", 0.8408, 0.058, 0.6589], ["O", 0.7632, 0.7486, 0.8473], ["O", 0.0082, 0.4343, 0.0772], ["O", 0.1434, 0.8534, 0.628], ["O", 0.8448, 0.9508, 0.7745], ["O", 0.8353, 0.6079, 0.585], ["O", 0.0859, 0.7285, 0.8087], ["Ge", 0.8655, 0.0479, 0.1237], ["O", 0.3956, 0.8661, 0.2075], ["O", 0.9345, 0.1772, 0.1377], ["O", 0.0746, 0.4979, 0.8668], ["O", 0.5644, 0.8852, 0.4696], ["O", 0.8773, 0.0963, 0.3696], ["Si", 0.5123, 0.9106, 0.8856], ["Si", 0.5221, 0.1553, 0.3109], ["Si", 0.412, 0.7336, 0.7607], ["O", 0.6302, 0.8737, 0.2034], ["O", 0.7979, 0.5639, 0.014], ["O", 0.6394, 0.1248, 0.3696], ["O", 0.4932, 0.3774, 0.8015], ["O", 0.7959, 0.3416, 0.0743], ["O", 0.6306, 0.6712, 0.3027], ["Si", 0.9744, 0.466, 0.7822], ["O", 0.5079, 0.9465, 0.0136], ["Si", 0.1709, 0.7436, 0.7056], ["Ge", 0.7254, 0.2762, 0.632], ["O", 0.5289, 0.2751, 0.2524], ["O", 0.2343, 0.4578, 0.0169], ["O", 0.7946, 0.1785, 0.7206], ["O", 0.8587, 0.0019, 0.9877], ["O", 0.6303, 0.5657, 0.6921], ["Si", 0.303, 0.5227, 0.1094], ["Ge", 0.5437, 0.574, 0.0427], ["O", 0.2275, 0.6112, 0.1754], ["Si", 0.7343, 0.8561, 0.7772], ["Ge", 0.4879, 0.4093, 0.2306], ["O", 0.1494, 0.7588, 0.0344], ["Ge", 0.7667, 0.1882, 0.3843], ["O", 0.8745, 0.5513, 0.805], ["O", 0.5939, 0.5517, 0.9116], ["O", 0.2845, 0.7697, 0.7674], ["Si", 0.9257, 0.6597, 0.5045], ["O", 0.4311, 0.1551, 0.4079], ["O", 0.6011, 0.6983, 0.0861], ["O", 0.265, 0.9982, 0.3814], ["Si", 0.4169, 0.0775, 0.7163], ["Ge", 0.9503, 0.9988, 0.8796], ["O", 0.73, 0.0342, 0.5702], ["O", 0.9053, 0.9401, 0.21], ["Ge", 0.8453, 0.6468, 0.9067], ["O", 0.0241, 0.9146, 0.4111], ["O", 0.4772, 0.7823, 0.8676], ["O", 0.0193, 0.4814, 0.6606], ["O", 0.0241, 0.6877, 0.1974], ["Ge", 0.0255, 0.8909, 0.5544], ["Ge", 0.3032, 0.8725, 0.3189], ["Si", 0.2327, 0.3052, 0.5912], ["Ge", 0.7293, 0.5146, 0.6026], ["Ge", 0.6959, 0.9025, 0.5226], ["Ge", 0.3206, 0.0943, 0.4768], ["O", 0.9464, 0.7737, 0.5741], ["O", 0.1799, 0.6296, 0.6357], ["O", 0.533, 0.1379, 0.682], ["O", 0.9665, 0.017, 0.6022], ["Ge", 0.8966, 0.9558, 0.3547], ["O", 0.7953, 0.2483, 0.5086], ["O", 0.6378, 0.9246, 0.8361], ["Si", 0.8132, 0.2401, 0.1583], ["O", 0.8788, 0.6858, 0.3835], ["O", 0.6895, 0.4958, 0.4637], ["O", 0.3571, 0.0292, 0.6022], ["O", 0.1486, 0.2697, 0.693], ["O", 0.7912, 0.4008, 0.6652], ["Ge", 0.5095, 0.9387, 0.1573], ["O", 0.7153, 0.8282, 0.6477], ["O", 0.2257, 0.2008, 0.5039], ["O", 0.7906, 0.2864, 0.2814], ["O", 0.5795, 0.466, 0.1334], ["Si", 0.6637, 0.7432, 0.1953], ["O", 0.4196, 0.6006, 0.7603], ["O", 0.3516, 0.7899, 0.4288], ["Si", 0.1116, 0.5279, 0.5784], ["O", 0.948, 0.7254, 0.9692], ["O", 0.4893, 0.4841, 0.3525], ["O", 0.1888, 0.8132, 0.2534], ["O", 0.4008, 0.5905, 0.0479], ["O", 0.8615, 0.5175, 0.2266], ["O", 0.0018, 0.111, 0.8078]]}, "structure_after_r2scan": {"lattice_angstrom": [[12.179, 0.135, -0.032], [0.135, 12.075, 0.103], [-0.032, 0.103, 12.077]], "sites_fractional": [["O", 0.0339, 0.5883, 0.4804], ["O", 0.0545, 0.9082, 0.9046], ["O", 0.3575, 0.1888, 0.7677], ["O", 0.4629, 0.7931, 0.6553], ["Ge", 0.4661, 0.2751, 0.6965], ["Ge", 0.469, 0.7858, 0.5132], ["Ge", 0.5364, 0.5096, 0.7843], ["Ge", 0.9021, 0.6626, 0.239], ["O", 0.7799, 0.8795, 0.4229], ["O", 0.1807, 0.4229, 0.5395], ["O", 0.4237, 0.9795, 0.8096], ["Si", 0.1563, 0.7202, 0.1621], ["O", 0.5016, 0.0738, 0.2107], ["O", 0.5316, 0.6581, 0.4957], ["O", 0.9485, 0.3374, 0.8024], ["Si", 0.0674, 0.7744, 0.9289], ["Ge", 0.5866, 0.5788, 0.3914], ["O", 0.3544, 0.4195, 0.1764], ["O", 0.3599, 0.3327, 0.6087], ["Ge", 0.0632, 0.2462, 0.8048], ["O", 0.1281, 0.2762, 0.9305], ["Ge", 0.1103, 0.4129, 0.9766], ["O", 0.8012, 0.7374, 0.165], ["Ge", 0.8797, 0.4639, 0.0985], ["O", 0.7417, 0.1275, 0.1413], ["O", 0.5902, 0.321, 0.6174], ["Ge", 0.8358, 0.0587, 0.6615], ["O", 0.7633, 0.7536, 0.8579], ["O", 0.0192, 0.4287, 0.0862], ["O", 0.1421, 0.8519, 0.6277], ["O", 0.8383, 0.9551, 0.7816], ["O", 0.822, 0.6121, 0.5626], ["O", 0.0894, 0.725, 0.8072], ["Ge", 0.8642, 0.0442, 0.129], ["O", 0.4049, 0.8682, 0.2217], ["O", 0.9367, 0.1692, 0.1452], ["O", 0.0601, 0.502, 0.8724], ["O", 0.5578, 0.8939, 0.4761], ["O", 0.8738, 0.091, 0.3752], ["Si", 0.5066, 0.9091, 0.8892], ["Si", 0.5229, 0.154, 0.3145], ["Si", 0.4136, 0.7312, 0.7636], ["O", 0.6339, 0.872, 0.1952], ["O", 0.8081, 0.5583, 0.0122], ["O", 0.6401, 0.122, 0.3734], ["O", 0.4926, 0.3746, 0.8013], ["O", 0.8077, 0.343, 0.0788], ["O", 0.6467, 0.6702, 0.2983], ["Si", 0.9682, 0.4691, 0.7806], ["O", 0.4959, 0.9456, 0.0165], ["Si", 0.1727, 0.7407, 0.7043], ["Ge", 0.7256, 0.2788, 0.633], ["O", 0.5293, 0.2792, 0.2665], ["O", 0.2351, 0.4675, 0.0058], ["O", 0.7933, 0.18, 0.7244], ["O", 0.8627, 0.9988, 0.9934], ["O", 0.6274, 0.5646, 0.6871], ["Si", 0.3074, 0.5229, 0.1006], ["Ge", 0.5495, 0.5696, 0.0385], ["O", 0.2366, 0.6117, 0.1718], ["Si", 0.7303, 0.8604, 0.7856], ["Ge", 0.488, 0.4106, 0.2269], ["O", 0.1544, 0.76, 0.0304], ["Ge", 0.7652, 0.186, 0.3878], ["O", 0.8685, 0.5586, 0.7957], ["O", 0.6013, 0.5439, 0.9087], ["O", 0.2858, 0.7661, 0.7649], ["Si", 0.9229, 0.6641, 0.4982], ["O", 0.4308, 0.1454, 0.4088], ["O", 0.6037, 0.6936, 0.082], ["O", 0.2602, 0.0004, 0.3802], ["Si", 0.4112, 0.0769, 0.7167], ["Ge", 0.9486, 0.0006, 0.8816], ["O", 0.7245, 0.0382, 0.5747], ["O", 0.8969, 0.933, 0.2171], ["Ge", 0.8493, 0.6465, 0.9064], ["O", 0.0194, 0.9119, 0.4162], ["O", 0.4761, 0.7802, 0.871], ["O", 0.0183, 0.485, 0.661], ["O", 0.0324, 0.6888, 0.1925], ["Ge", 0.0207, 0.8872, 0.5594], ["Ge", 0.302, 0.874, 0.3218], ["Si", 0.2313, 0.3046, 0.5901], ["Ge", 0.7239, 0.5158, 0.5938], ["Ge", 0.6889, 0.9071, 0.53], ["Ge", 0.3168, 0.0933, 0.476], ["O", 0.9447, 0.7688, 0.5795], ["O", 0.1792, 0.6284, 0.6327], ["O", 0.5261, 0.1335, 0.6788], ["O", 0.9614, 0.0123, 0.6101], ["Ge", 0.8895, 0.9496, 0.3614], ["O", 0.7947, 0.2451, 0.5115], ["O", 0.6322, 0.9265, 0.8446], ["Si", 0.8179, 0.2383, 0.1623], ["O", 0.8914, 0.7052, 0.374], ["O", 0.6766, 0.4866, 0.4593], ["O", 0.3496, 0.0292, 0.6043], ["O", 0.1471, 0.2668, 0.6911], ["O", 0.791, 0.4036, 0.6589], ["Ge", 0.5107, 0.9411, 0.1599], ["O", 0.7115, 0.8325, 0.6564], ["O", 0.2248, 0.2037, 0.5003], ["O", 0.7912, 0.2844, 0.2843], ["O", 0.5837, 0.4592, 0.1302], ["Si", 0.67, 0.7413, 0.1867], ["O", 0.4218, 0.5981, 0.7647], ["O", 0.3471, 0.7933, 0.4371], ["Si", 0.1091, 0.5294, 0.5771], ["O", 0.9541, 0.7199, 0.9675], ["O", 0.4817, 0.5042, 0.3347], ["O", 0.1947, 0.8141, 0.2488], ["O", 0.4069, 0.5877, 0.0412], ["O", 0.8737, 0.5215, 0.2301], ["O", 0.0015, 0.1142, 0.8134]]}, "run_times": ["r²SCAN and HSE06 on the channel's crystal in our DFT code (4 atoms): 11 s on 16 vCPUs (Intel Xeon).", "melt, quench and vibrations of the glass with PET-MAD, 6 runs (114 atoms): 2,387 to 2,602 s each on 4 vCPUs (AMD EPYC).", "r²SCAN relaxation of the glass in our DFT code, 6 runs (114 atoms): 89 to 183 s each on 16 vCPUs (AMD EPYC).", "levels of the glass in our DFT code, once with HSE06 and twice with dielectric-dependent PBE0, 6 runs (114 atoms): 333 to 648 s each on 16 vCPUs (AMD EPYC, Intel Xeon).", "melt and quench of the insulator on the channel with PET-MAD, 10 runs (297 atoms): 989 to 3,298 s each on 16 vCPUs (AMD EPYC, Intel Xeon).", "r²SCAN relaxation of the stack in our DFT code, 10 runs (387 atoms): 531 to 1,775 s each on 16 vCPUs (AMD EPYC, Intel Xeon)."]}